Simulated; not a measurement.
{"title": "Sn in place of In, by its depth in InAs(110)", "sort": "surface segregation", "process": "epitaxy on InAs from the vapour, or its doping, pretreatment or contamination", "equation": "Sn (deep) + In (shallow) → Sn (shallow) + In (deep)", "surface": "InAs(110): unreconstructed, and the face of cleavage rather than the usual one of growth. It is clean.", "series": [{"series": "surface segregation, as the dopant changes (its sublattice: cation sites; crystal: InAs; face: (110); cover: none)", "what_changes": "the dopant", "here": "Sn"}, {"series": "surface segregation, as the crystal changes (dopant: Sn; its sublattice: cation sites; face: (110); cover: none)", "what_changes": "the crystal", "here": "InAs"}], "method": {"slab": "The slab has 9 atomic layers, and was built at the bulk's r²SCAN+rVV10 lattice constants. Its lowest layer is held, as is the underside's ending of H. The top's reconstruction and cover were chosen, and weren't tested against others. The dopant was relaxed from the lattice's sites, and from those with four neighbours in the lattice also with one bond stretched. No other form, such as an interstitial, was searched for. For this record DFT relaxed all but the 24 held atoms of the slab's 120 (In₅₃SnAs₅₄H₁₂), in a periodic cell of 12.90 by 12.17 Å at 90° (1.57 nm²) that is 32.5 Å high.", "dft": "Plane-wave PAW DFT in our DFT code, with a cutoff of 510 eV (around which the plane waves fade out), a 2×2 mesh of k-points shifted from Γ by 0.5 and 0.5 of a step, Gaussian smearing of 0.02 eV and a dipole correction. Structures were converged on r²SCAN+rVV10's own forces, to 0.03 eV/Å unless a doubt says otherwise, by our optimiser, in which a learned potential only chooses the next point. Each energy is then a single point with a search for lower electronic states, magnetic ones included. The values in HSE06-D3(BJ), rev-vdW-DF2 and RPBE are such single points on r²SCAN+rVV10's structures, and not those methods' own minima or saddles. RPBE has no dispersion term, so can put a state that dispersion binds, as it does a large adsorbed molecule, far too high. The values on a finer k-mesh are single points on the same structures.", "search": "Each slab was relaxed by DFT from the built lattice, with no search for rebuilt forms, so a lower form may exist.", "warnings": "The optimiser's points go through the program's interface for dynamics, which can warn of a trajectory's energy whenever the search jumps to an unrelated structure. A real change of electronic state at a given structure shows against its single point, and is then listed as a doubt."}, "known_errors": ["This sort of step missed our check against measurements. Against 6 measured segregation enthalpies on Si(001) and Ge(001), r²SCAN+rVV10 was off by 0.29 eV on average (53% of their mean size), and too low in 4. On the same structures the error was 0.30 eV (53%) in HSE06-D3(BJ), 0.26 eV (47%) in rev-vdW-DF2, 0.28 eV (51%) in RPBE. Of 9 differences over 0.3 eV between those cases, r²SCAN+rVV10 had the right sign in 8, and was off by 0.39 eV (72%) on average. The references are all one laboratory's, from growth that may not have reached equilibrium, and no compound was checked.", "On our structures, mostly of non-metals, VASP's single points repeated 133 of r²SCAN+rVV10's barriers to 0.008 eV on average (1% of their mean size), and 159 reaction energies to 0.012 eV (1%). A finer k-mesh moved such values by under 0.01 eV on average (under 1%), and by 0.17 eV at most.", "Segregation energies can depend more on the k-mesh than that average, where the dopant gives a carrier. A dopant can also give its carrier to the surface's own states, and its energy then needn't have levelled off by the deep reference's layer.", "Energies are electronic ones, extrapolated to no smearing, with no zero-point, thermal or entropy terms and no spin–orbit coupling. They hold for this slab and coverage, and the slab's size wasn't varied for this case."], "doubts": ["Some of these results are doubtful; see the notes after them."], "values": [{"quantity": "segregation energy to the top atomic layer", "definition": "The neutral slab's energy with the Sn atom there, less that with it in the sixth atomic layer, so it's negative where the shallower site is favoured. There is one Sn atom to 157 Å² of the face, so neither state is the dilute bulk's. A state whose carrier was spread out was also relaxed from the structure and moments of one in which it's trapped.", "eV": {"r²SCAN+rVV10": -0.64, "HSE06-D3(BJ)": -0.72, "rev-vdW-DF2": -0.37, "RPBE": -0.37, "r²SCAN+rVV10 on a finer k-mesh": -0.5}, "agreement": "The slab's 3 methods with dispersion agree on the sign, and span 0.35 eV, or 55% of r²SCAN+rVV10's value. RPBE, without dispersion, has the same sign as r²SCAN+rVV10."}, {"quantity": "segregation energy to the second atomic layer", "definition": "As for the value before, at this site.", "eV": {"r²SCAN+rVV10": -0.13, "HSE06-D3(BJ)": -0.16, "rev-vdW-DF2": 0.01, "RPBE": 0.01, "r²SCAN+rVV10 on a finer k-mesh": -0.01}, "agreement": "The slab's 3 methods with dispersion lie on both sides of zero, and span 0.17 eV, or 131% of r²SCAN+rVV10's value."}, {"quantity": "segregation energy to the third atomic layer", "definition": "As for the value before, at this site.", "eV": {"r²SCAN+rVV10": -0.08, "HSE06-D3(BJ)": -0.07, "rev-vdW-DF2": -0.03, "RPBE": -0.05, "r²SCAN+rVV10 on a finer k-mesh": 0.0}, "agreement": "The slab's 3 methods with dispersion agree on the sign, and span 0.05 eV. RPBE, without dispersion, has the same sign as r²SCAN+rVV10."}, {"quantity": "segregation energy to the fourth atomic layer", "definition": "As for the value before, at this site.", "eV": {"r²SCAN+rVV10": -0.01, "HSE06-D3(BJ)": -0.01, "rev-vdW-DF2": -0.01, "RPBE": -0.01, "r²SCAN+rVV10 on a finer k-mesh": -0.02}, "agreement": "The slab's 3 methods with dispersion agree on the sign, and span 0.00 eV."}], "states": {"about": "All of these are r²SCAN+rVV10's, unless a key names another method. An atom's number is its place in the cell, and a bonded neighbour is any atom within about 1.3 times the sum of the covalent radii, which at a saddle can be a mere contact. Atoms' moments are Hirshfeld's. A slab's gap and edges are those of the whole thin slab at its k-points, surface states and underside included, so they aren't the material's own. Those points omit Γ, so they can overstate even the slab's gap, and serve only to compare states. The dipole is the whole cell's, and is positive where its positive end is on top.", "each": [{"state": "Sn in the top atomic layer", "formula": "In₅₃SnAs₅₄H₁₂", "forms_relaxed_by_dft": 1, "bonded_neighbours_Å": {"Sn8": "As20 2.65, As5 2.66, As4 2.66"}, "bader_charges_e": {"Sn8": 0.61}, "moments_muB": {"cell": 1.0, "Sn8": 0.48}, "gap_eV": {"r²SCAN+rVV10": 0.79, "HSE06-D3(BJ)": 1.06}, "band_edges_from_the_vacuum_eV": {"r²SCAN+rVV10": {"highest_filled": -5.02, "lowest_empty": -4.23}, "HSE06-D3(BJ)": {"highest_filled": -5.12, "lowest_empty": -4.06}}, "dipole_e_Å": 0.08, "positions_Å": "As4 2.20 4.30 24.87; As5 6.40 4.30 24.87; Sn8 4.30 5.90 24.55; As20 4.30 7.46 22.41"}, {"state": "Sn in the second atomic layer", "formula": "In₅₃SnAs₅₄H₁₂", "forms_relaxed_by_dft": 2, "bonded_neighbours_Å": {"Sn16": "As4 2.59, As13 2.64, As28 2.65, As14 2.66"}, "bader_charges_e": {"Sn16": 0.8}, "moments_muB": {"cell": 1.0, "In7": 0.42}, "gap_eV": {"r²SCAN+rVV10": 0.47, "HSE06-D3(BJ)": 0.62}, "band_edges_from_the_vacuum_eV": {"r²SCAN+rVV10": {"highest_filled": -4.35, "lowest_empty": -3.88}, "HSE06-D3(BJ)": {"highest_filled": -4.33, "lowest_empty": -3.71}}, "dipole_e_Å": 0.02, "positions_Å": "As4 2.13 4.22 24.81; As13 -0.02 1.46 22.42; As14 4.31 1.43 22.40; Sn16 2.14 2.97 22.54; As28 2.14 4.45 20.34"}, {"state": "Sn in the third atomic layer", "formula": "In₅₃SnAs₅₄H₁₂", "forms_relaxed_by_dft": 2, "bonded_neighbours_Å": {"Sn32": "As20 2.65, As29 2.66, As28 2.66, As44 2.66"}, "bader_charges_e": {"Sn32": 0.79}, "moments_muB": {"cell": 1.0, "In8": 0.28}, "gap_eV": {"r²SCAN+rVV10": 0.27, "HSE06-D3(BJ)": 0.37}, "band_edges_from_the_vacuum_eV": {"r²SCAN+rVV10": {"highest_filled": -4.22, "lowest_empty": -3.95}, "HSE06-D3(BJ)": {"highest_filled": -4.13, "lowest_empty": -3.77}}, "dipole_e_Å": -0.02, "positions_Å": "As20 4.30 7.44 22.55; As28 2.16 4.44 20.38; As29 6.44 4.44 20.38; Sn32 4.30 6.01 20.32; As44 4.30 7.50 18.12"}, {"state": "Sn in the fourth atomic layer", "formula": "In₅₃SnAs₅₄H₁₂", "forms_relaxed_by_dft": 3, "bonded_neighbours_Å": {"Sn40": "As38 2.67, As37 2.67, As52 2.68, As28 2.68"}, "bader_charges_e": {"Sn40": 0.79}, "moments_muB": {"cell": 1.0}, "gap_eV": {"r²SCAN+rVV10": 0.09, "HSE06-D3(BJ)": 0.17}, "band_edges_from_the_vacuum_eV": {"HSE06-D3(BJ)": {"highest_filled": -3.8, "lowest_empty": -3.62}}, "dipole_e_Å": 0.12, "positions_Å": "As28 2.15 4.45 20.42; As37 -0.02 1.39 18.18; As38 4.32 1.39 18.18; Sn40 2.15 2.94 18.21; As52 2.15 4.46 16.01"}, {"state": "Sn in the sixth atomic layer", "formula": "In₅₃SnAs₅₄H₁₂", "forms_relaxed_by_dft": 3, "bonded_neighbours_Å": {"Sn64": "As61 2.67, As62 2.67, As52 2.68, As76 2.68"}, "bader_charges_e": {"Sn64": 0.78}, "moments_muB": {"cell": 1.0}, "gap_eV": {"r²SCAN+rVV10": 0.1, "HSE06-D3(BJ)": 0.19}, "band_edges_from_the_vacuum_eV": {"r²SCAN+rVV10": {"highest_filled": -3.94, "lowest_empty": -3.84}, "HSE06-D3(BJ)": {"highest_filled": -3.83, "lowest_empty": -3.64}}, "dipole_e_Å": 0.05, "positions_Å": "As52 2.15 4.46 16.08; As61 -0.02 1.38 13.90; As62 4.32 1.38 13.90; Sn64 2.15 2.94 13.88; As76 2.15 4.47 11.67"}]}, "notes_on_the_results": {"doubts": ["In the deep reference the dopant's carrier is spread out, while with the dopant in some shallower sites it's trapped on one other atom. Those values include that trapping, which a hybrid tends to favour."]}, "run_times": ["r²SCAN+rVV10 relaxation in our DFT code, with the learned potential PET-MAD choosing the steps, 11 runs (120 atoms): 403 to 1,773 s each on 32 vCPUs (AMD EPYC, Intel Xeon).", "r²SCAN+rVV10 single point in our DFT code, with a search for lower electronic states, 11 runs (120 atoms): 179 to 1,115 s each on 32 vCPUs (AMD EPYC, Intel Xeon).", "rev-vdW-DF2 single point in our DFT code, with a search for lower electronic states, 5 runs (120 atoms): 172 to 383 s each on 32 vCPUs (AMD EPYC).", "RPBE single point in our DFT code, with a search for lower electronic states, 5 runs (120 atoms): 200 to 522 s each on 32 vCPUs (AMD EPYC, Intel Xeon).", "HSE06-D3(BJ) single point in our DFT code, with a search for lower electronic states, 5 runs (120 atoms): 41 to 53 s each on one H100.", "r²SCAN+rVV10 single point in our DFT code, with a search for lower electronic states, 5 runs (120 atoms): 521 to 1,034 s each on 60 vCPUs (AMD EPYC)."]}